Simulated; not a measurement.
{"material": "amorphous Al₆₇Si₂₁Ca₁₂ oxynitride with 24% N", "family": "silicate glasses and oxynitrides", "design": {"base": "Al", "second": "Ca", "second_percent": 12, "third": "Si", "third_percent": 21, "fourth": null, "fourth_percent": 0, "nitrogen": 24}, "nominal_atomic_percent": {"Al": 28.16, "Ca": 5.04, "N": 13.91, "O": 44.06, "Si": 8.83}, "method": "One cell of this glass, which learned potentials quenched from the melt and DFT then relaxed. One cell's values scatter about the glass's. Springs kept the hot anions from pairing. So fast a quench leaves more disorder than a real glass has, and the composition may really crystallise or unmix. VASP then calculated the cells in r²SCAN+rVV10 at one k-point, without spin. A cell counts as relaxed if no force is over 0.15 eV/Å. A learned potential proposes how the ions follow a strain or a field, and directions in which it slides are pinned. That can leave one cell's modulus a fifth too high. The moduli are Voigt's averages, an upper bound. Neighbours are counted within 1.32 times the cation's usual distance to its three nearest anions, and their means are over the cations. The mean bond length averages each kind of bond's median. The formation energy is from the elements' crystals and molecules, whose runs had their own cutoff and k-meshes, with no correction. The electrons' responses are plain r²SCAN's. The spectrum is of independent electrons on a finer mesh, with the empty bands raised by HSE06's shift. Tauc's line is fitted where α is 30,000 to 200,000 per cm, and no gap is given where it ends well below the cells' lowest transitions. The index is at 633 nm, from ε∞ in a finite field, with that spectrum's dispersion.", "check_against_measurements": {"summary": "Against measurements on dense films and bulk glasses of oxides and oxynitrides, this method's mean error, and its root-mean-square error in a change, were: density 1% low and 5% (45 cases); Young's modulus 18% low and 21% (29 cases); index 1% high and 3% (34 cases); dielectric constant κ 3% low and 37% (76 cases); Tauc gap 13% low and 23% (31 cases, and 1 with no value). Over amorphous materials of all sorts, they were 1% high and 2% for 50 bond lengths, and 1% high and 13% for 53 coordination numbers. No formation energy or thermal conductivity was compared.", "properties": {"density": {"bar": "met", "least_change_taken_as_resolved": "12%"}, "Young's modulus": {"bar": "missed, with an error in a change of 21% (23% among films), against a bar of 11% and 64% for predicting no change", "least_change_taken_as_resolved": "26%"}, "refractive index": {"bar": "missed, with an error in a change of 4.1% among films, against a bar of 3.5% and 19% for predicting no change", "least_change_taken_as_resolved": "7%"}, "dielectric constant κ": {"bar": "missed, with an error in a change of 37% (45% among films), against a bar of 15% and 90% for predicting no change", "least_change_taken_as_resolved": "57%"}, "Tauc gap": {"bar": "missed, with an error in a change of 23%, against a bar of 9% and 39% for predicting no change", "least_change_taken_as_resolved": "26%"}, "mean bond length": {"bar": "missed, with an error in a change of 2.7% among films, against a bar of 2% and 22% for predicting no change", "least_change_taken_as_resolved": "4%"}, "mean coordination number": {"bar": "missed, with an error in a change of 13% (15% among films), against a bar of 10% and 69% for predicting no change", "least_change_taken_as_resolved": "17%"}}}, "atoms_in_the_cell": {"Al": 28, "Ca": 5, "N": 14, "O": 44, "Si": 9}, "density_g_per_cm3": 2.915, "youngs_modulus_gpa": 129.742, "mean_coordination": 4.286, "mean_bond_length_angstrom": 1.878, "formation_energy_ev_per_atom": -2.693, "static_dielectric_constant": 8.411, "refractive_index": 1.739, "tauc_gap_ev": 5.036, "bulk_modulus_gpa": 94.228, "shear_modulus_gpa": 51.059, "electronic_dielectric_constant": 2.962, "hse06_gap_between_levels_at_gamma_ev": 4.312, "failures": [], "structure_from_the_learned_potential": {"cubic_cell_side_angstrom": 10.64, "positions_angstrom": {"Al": [[6.059, 6.433, 5.571], [4.734, 1.504, 5.676], [9.617, 4.207, 4.135], [1.948, 3.614, 2.398], [5.892, 0.647, 3.174], [7.691, 3.776, 8.689], [5.949, 1.929, 8.283], [0.194, 1.692, 3.212], [4.762, 8.931, 1.898], [2.123, 6.945, 1.685], [1.988, 1.541, 0.32], [9.556, 8.44, 6.261], [1.45, 9.126, 6.428], [7.32, 10.236, 10.215], [0.5, 8.816, 3.366], [2.915, 0.47, 3.109], [1.103, 4.133, 7.745], [3.386, 8.288, 4.327], [7.489, 6.129, 2.947], [1.857, 1.584, 5.817], [8.643, 5.59, 6.635], [4.528, 5.721, 2.043], [3.291, 0.214, 8.182], [2.778, 4.424, 10.496], [0.822, 6.451, 5.714], [2.8, 8.972, 10.017], [8.199, 7.037, 8.825], [4.177, 7.755, 7.373]], "Ca": [[9.328, 1.592, 6.419], [5.495, 2.549, 0.427], [6.794, 9.201, 5.052], [10.014, 5.91, 1.083], [4.05, 4.144, 7.176]], "N": [[6.657, 6.669, 9.826], [1.783, 5.133, 1.209], [3.275, 6.76, 3.144], [7.037, 5.068, 6.133], [0.25, 8.175, 5.116], [5.494, 3.126, 5.159], [2.824, 7.987, 6.094], [4.399, 1.463, 7.471], [5.859, 3.906, 9.114], [3.658, 4.139, 3.176], [9.635, 0.761, 8.666], [7.334, 2.53, 7.271], [0.063, 8.779, 7.794], [1.786, 1.59, 2.193]], "O": [[4.421, 5.278, 0.242], [3.237, 1.286, 4.699], [6.223, 9.114, 0.526], [8.602, 2.984, 9.971], [5.684, 7.877, 6.507], [6.282, 0.904, 9.676], [8.582, 10.618, 0.664], [4.445, 6.223, 8.331], [5.822, 0.467, 4.893], [0.553, 2.287, 10.361], [9.216, 1.716, 2.578], [1.988, 0.131, 6.915], [7.086, 7.107, 4.292], [7.963, 7.12, 1.514], [8.432, 3.131, 4.932], [1.876, 5.315, 5.003], [4.446, 5.707, 5.328], [8.522, 5.269, 8.361], [3.806, 9.125, 8.532], [8.744, 9.95, 6.581], [4.456, 0.129, 2.159], [10.311, 3.206, 8.035], [0.722, 6.131, 7.546], [3.27, 2.766, 0.245], [4.892, 8.868, 3.684], [10.027, 10.039, 2.914], [2.191, 9.515, 3.594], [9.821, 7.005, 9.646], [8.153, 9.065, 9.05], [2.386, 4.447, 8.835], [7.368, 10.407, 2.941], [5.456, 7.19, 1.674], [1.717, 7.648, 9.659], [3.243, 8.414, 0.983], [6.024, 4.938, 2.839], [8.493, 7.306, 7.004], [2.535, 0.138, 9.898], [8.895, 5.147, 2.902], [0.589, 7.596, 2.129], [9.984, 5.344, 5.512], [0.44, 3.507, 3.411], [5.794, 2.34, 2.633], [1.966, 3.145, 6.562], [0.414, 1.227, 4.917]], "Si": [[3.258, 5.479, 4.256], [6.672, 7.514, 0.63], [9.348, 9.902, 8.213], [8.78, 0.203, 2.228], [5.409, 5.528, 9.472], [0.454, 7.351, 8.714], [7.056, 3.435, 5.844], [9.929, 2.238, 9.372], [5.264, 3.576, 3.555]]}}, "structure_relaxed_by_dft": {"cubic_cell_side_angstrom": 10.63, "positions_angstrom": {"Al": [[6.07, 6.442, 5.561], [4.723, 1.506, 5.674], [9.609, 4.193, 4.131], [1.946, 3.612, 2.393], [5.882, 0.639, 3.172], [7.685, 3.765, 8.687], [5.935, 1.935, 8.284], [0.193, 1.683, 3.211], [4.756, 8.922, 1.891], [2.119, 6.942, 1.679], [1.992, 1.54, 0.324], [9.543, 8.429, 6.246], [1.453, 9.112, 6.415], [7.313, 10.23, 10.2], [0.501, 8.807, 3.366], [2.909, 0.467, 3.109], [1.095, 4.131, 7.727], [3.389, 8.277, 4.323], [7.48, 6.126, 2.949], [1.85, 1.571, 5.816], [8.644, 5.577, 6.624], [4.518, 5.706, 2.039], [3.286, 0.217, 8.18], [2.768, 4.427, 10.477], [0.83, 6.44, 5.708], [2.8, 8.965, 10.009], [8.186, 7.029, 8.813], [4.172, 7.745, 7.364]], "Ca": [[9.312, 1.585, 6.423], [5.479, 2.555, 0.437], [6.791, 9.206, 5.065], [10.004, 5.892, 1.087], [4.038, 4.154, 7.156]], "N": [[6.642, 6.662, 9.812], [1.78, 5.13, 1.211], [3.265, 6.753, 3.142], [7.041, 5.06, 6.091], [0.254, 8.157, 5.109], [5.479, 3.125, 5.161], [2.824, 7.971, 6.084], [4.39, 1.469, 7.467], [5.847, 3.896, 9.1], [3.662, 4.14, 3.163], [9.599, 0.762, 8.666], [7.323, 2.528, 7.268], [0.054, 8.77, 7.781], [1.786, 1.596, 2.193]], "O": [[4.413, 5.272, 0.238], [3.228, 1.279, 4.697], [6.214, 9.113, 0.531], [8.598, 2.994, 9.978], [5.687, 7.873, 6.511], [6.274, 0.913, 9.678], [8.585, 10.579, 0.659], [4.438, 6.211, 8.313], [5.815, 0.472, 4.894], [0.564, 2.286, 10.34], [9.215, 1.731, 2.543], [1.98, 0.123, 6.915], [7.097, 7.125, 4.287], [7.954, 7.103, 1.505], [8.427, 3.111, 4.924], [1.9, 5.293, 5.036], [4.465, 5.708, 5.31], [8.496, 5.262, 8.347], [3.801, 9.115, 8.522], [8.733, 9.942, 6.57], [4.446, 0.131, 2.154], [10.29, 3.205, 8.024], [0.716, 6.125, 7.54], [3.263, 2.772, 0.246], [4.893, 8.862, 3.677], [10.037, 10.05, 2.908], [2.19, 9.503, 3.589], [9.807, 6.993, 9.639], [8.134, 9.046, 9.038], [2.377, 4.455, 8.819], [7.371, 10.409, 2.941], [5.444, 7.178, 1.67], [1.716, 7.643, 9.646], [3.235, 8.4, 0.985], [6.027, 4.933, 2.835], [8.487, 7.294, 6.989], [2.536, 0.14, 9.899], [8.892, 5.149, 2.905], [0.582, 7.587, 2.127], [9.988, 5.322, 5.509], [0.446, 3.501, 3.412], [5.792, 2.333, 2.636], [1.965, 3.122, 6.572], [0.406, 1.221, 4.916]], "Si": [[3.262, 5.475, 4.253], [6.659, 7.507, 0.627], [9.339, 9.887, 8.21], [8.779, 0.209, 2.219], [5.402, 5.517, 9.459], [0.449, 7.344, 8.703], [7.046, 3.424, 5.836], [9.916, 2.239, 9.366], [5.264, 3.573, 3.554]]}}, "run_times": ["melt and quench on the learned potential PET-MAD-S 1.6 (with VASP's single points, to correct its pressure), 6 runs (95 to 100 atoms): 6,414 to 9,027 s each on 4 vCPUs (AMD EPYC).", "r²SCAN+rVV10 relaxation in VASP, 6 runs (95 to 100 atoms): 186 to 1,218 s each on 16 vCPUs (AMD EPYC, Intel Xeon).", "r²SCAN response to a field in VASP, 4 runs (100 atoms): 798 to 1,805 s each on 16 vCPUs (AMD EPYC, Intel Xeon).", "r²SCAN+rVV10 force constants in VASP, 4 runs (100 atoms): 561 to 1,058 s each on 16 vCPUs (AMD EPYC).", "r²SCAN+rVV10 elastic constants in VASP, 6 runs (95 to 100 atoms): 649 to 1,163 s each on 16 vCPUs (AMD EPYC, Intel Xeon).", "HSE06 levels in VASP, 4 runs (100 atoms): 93 to 174 s each on 16 vCPUs (AMD EPYC, Intel Xeon).", "r²SCAN optical spectrum in VASP, 4 runs (100 atoms): 603 to 1,167 s each on 16 vCPUs (AMD EPYC, Intel Xeon)."]}